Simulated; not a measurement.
{"formula": "Ca3In11", "space_group": "Immm", "property": "orbital make-up of the electronic states", "method": {"name": "r²SCAN, with Löwdin's projections of the states", "program": "our DFT code", "known_error": "In our tests on 61 crystals, our DFT code and VASP agreed within 0.05 eV on a centre and 1 point on a share nine times in ten, but another choice of orbitals often changes a share by 10 to 60% of itself, and typically moves a centre by 0.1 eV, or by 0.3 for an early metal's d and 0.7 for a metal's p."}, "notes": ["Our DFT code projects the states on free atoms' orbitals, made orthogonal by Löwdin's method, and our own script averages over energy, so counts and shares are approximate.", "A shell's centre is the mean energy of the middle 80% of its filled states, over all its element's atoms, and its marks are the means around their 10% and 90% points. Its count includes its share of the bonds, so a formally empty shell has one too.", "Energies are from the Fermi level, and states are counted down to −17 eV. A shell may have gaps between its marks, so its centre is a mean and needn't be a level. Weight in a distant band can pull a mark far out, and the centre too.", "Densities of states are of both spins, and are converged to about 5%, except beside narrow peaks and in dips. Those at the Fermi level are averaged over about 0.1 eV, so beside a steep edge they take in its tail.", "The rest of the states lies in shells that aren't named, such as most elements' outer s, or in no orbital, as between the atoms. Most metals' empty p shells aren't projected on, so their neighbours' counts and shares take in part of that weight.", "The empty d shell of Ca is projected on for the shares, and not for the counts.", "The d shell of Ca is wide enough to take in part of the neighbours' states, so its weight at the Fermi level can be too high.", "These states are calculated without spin–orbit coupling, which would split In 5p."], "values": {"filled_shells": {"In 5s": {"electrons_per_atom": 1.2, "centre_eV": -5.54, "lower_mark_eV": -8.8, "upper_mark_eV": -1.4}, "In 5p": {"electrons_per_atom": 2.2, "centre_eV": -3.17, "lower_mark_eV": -7.4, "upper_mark_eV": -0.7}}, "states_at_the_fermi_level_per_eV_per_atom": 0.35, "mean_states_per_eV_per_atom_in_ranges_from_the_fermi_level": {"−1.5 to 0 eV": 0.38, "−0.3 to 0 eV": 0.36, "0 to 0.3 eV": 0.37, "0 to 1.5 eV": 0.47}, "shares_at_the_fermi_level_percent": {"In 5p": 56, "In 5s": 21, "Ca 3d": 18, "the rest": 5}, "states_at_the_fermi_level_per_eV_per_atom_of_its_element": {"Ca 3d": 0.29, "In 5s": 0.096, "In 5p": 0.25}}, "structure": {"cell": {"a": 4.77, "b": 11.469, "c": 13.849}, "sites": [["Ca", "2a", 0, 0, 0], ["Ca", "4i", 0, 0, 0.3091], ["In", "2d", 0.5, 0, 0.5], ["In", "4h", 0, 0.1897, 0.5], ["In", "8l", 0, 0.2787, 0.149], ["In", "8l", 0, 0.3766, 0.3469]], "relaxed_in": "r²SCAN", "starting_structure": "a calculated one from the Alexandria database"}, "ground_state": {"method": "r²SCAN", "program": "our DFT code", "energy_above_hull_meV_per_atom": 41, "magnetic_order": "none"}, "notes_on_the_results": {"notes": ["Within 1.5 eV of the Fermi level the density of states, per eV and atom and averaged over about 0.1 eV, is highest (0.65) at the upper end of that range. Within 1.5 eV of the Fermi level it is lowest (0.34) at −0.30 eV."]}, "run_times": {"this_property": ["Our DFT code, r²SCAN single point with density of states, 2 runs (14 atoms, 8×8×8 k-mesh, 15×15×15 k-mesh for the density of states): 2.4 to 2.9 min each on 16 vCPUs (Intel Xeon).", "Of these, the runs added for the analysis of the shells (methods run: r²SCAN) used 46 vCPU-minutes.", "Of these, the runs added for the analysis of the Fermi level (methods run: r²SCAN) used 38 vCPU-minutes.", "A calculation may also rest on runs that weren't added for it."]}}